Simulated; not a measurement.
{"formula": "Ca2La2In2N", "space_group": "I4_1/amd", "property": "Bader charges", "method": {"name": "r²SCAN, with Bader's analysis of the density", "program": "our DFT code", "known_error": "In our tests on over 100 crystals, our DFT code's and VASP's mean charges of an element differed by 0.01 e in the median, and by about 0.3 e at most, in perchlorates, where our DFT code's match a calculation with all the electrons."}, "notes": ["A Bader charge is not an oxidation state: in a salt it's usually smaller, and in an alloy it also counts how the atoms share the space.", "Our own script averages the atoms' charges, and gives any maximum of the density on a bond between two like atoms of a non-metal or metalloid to those atoms.", "Electrons between the atoms, as in an electride, count as an atom's unless the density has a maximum there."], "values": {"mean_charges_e": {"Ca": 1.28, "La": 1.28, "In": -1.6, "N": -1.91}, "mean_basin_volumes_Å3": {"Ca": 15.6, "La": 25.2, "In": 43.0, "N": 16.5}}, "structure": {"origin_choice": 2, "cell": {"a": 5.115, "c": 28.145}, "sites": [["Ca", "8e", 0, 0.25, 0.7889], ["La", "8e", 0, 0.25, 0.1269], ["In", "8e", 0, 0.25, 0.2878], ["N", "4a", 0, 0.75, 0.125]], "relaxed_in": "r²SCAN", "starting_structure": "a calculated one, made by putting other elements into a structure from the Materials Project or the Crystallography Open Database and relaxing it with the learned potential PET-OMat"}, "ground_state": {"method": "r²SCAN", "program": "our DFT code", "energy_above_hull_meV_per_atom": 46, "magnetic_order": "none"}, "run_times": {"this_property": ["Our DFT code, r²SCAN single point with Bader charges (14 atoms, 256 k-points): 42 s on 4 vCPUs (AMD EPYC)."]}}